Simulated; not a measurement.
{"formula": "BaTiO3", "space_group": "Amm2", "property": "point defect", "of": {"defect": "Cl on O's site", "site": ["O", "4e", 0.5, 0.243, 0.2713]}, "method": {"name": "DD-RSH-CAM supercell at one k-point, with the atoms relaxed from where r²SCAN left them after a search in PBEsol, and corrected for its size, with r²SCAN's changes of energy in a larger supercell of 130 atoms", "program": "Our DFT code for the hybrid's energies, with VASP 6.6.1 for the search and the defect's orbitals, our DFT code for the band gap and the permittivities, and pydefect 0.10.1 for the correction", "known_error": "Seventeen donors' levels were 0.19 eV from measured ones on average, but the six deeper than 0.1 eV were 0.4 off and the worst 1.7; those tests had no larger supercell and no relaxation in the hybrid. Those checks against measurement, and any on this hybrid's levels in the notes, took its energies from VASP, and weren't repeated with our DFT code's, which are used here."}, "notes": ["Only the nearest neighbours are listed, so longer bonds may be left out. An element's sites are numbered in the order in which the structure lists them.", "The remaining notes are on the crystal's structure and ground state.", "The gap in r²SCAN is typically 20 to 30% too narrow, by our tests."], "caution": "Some of these results are doubtful; see the notes after them.", "structure": {"cell": {"a": 3.963, "b": 5.716, "c": 5.749}, "sites": [["Ba", "2a", 0, 0, 0], ["Ti", "2b", 0.5, 0, 0.4844], ["O", "2a", 0, 0, 0.5181], ["O", "4e", 0.5, 0.243, 0.2713]], "relaxed_in": "r²SCAN", "starting_structure": "a measured one from the Crystallography Open Database"}, "values": {"host_band_gap_eV": 5.02, "stable_charges": [1, 0], "further_charges_may_be_stable": true, "transition_levels": [{"charges": "+1/0", "above_valence_band_eV": 3.82, "below_conduction_band_eV": 1.2}], "capture_of_a_carrier": {"charge_before": 0, "captures": "hole", "zero_phonon_line_eV": 3.82, "relaxation_energy_eV": 1.26, "mean_phonon_energy_meV": 81, "huang_rhys_factor": 15.5, "classical_barrier_to_nonradiative_capture_eV": 1.31, "emission_peak_if_radiative_eV": 2.56, "emission_width_at_300_K_eV": 0.78}}, "ground_state": {"method": "r²SCAN", "program": "our DFT code", "energy_above_hull_meV_per_atom": 0, "magnetic_order": "none"}, "notes_on_the_results": {"notes": ["By its imaginary polar vibration the perfect crystal would distort at 0 K, and these numbers are for the undistorted form.", "Charges from +1 to −1 were calculated, in a supercell of 60 atoms whose images lie 9.8 Å apart. There, at one mean-value k-point, away from Γ, VASP relaxed 17 defect structures with PBEsol, and then, with r²SCAN, the best at each charge that the defect held. A relaxation stops, often at its first step in the second functional, once it is predicted to gain under 4 meV more in the first or 8 meV in the second, and that gain is counted. One that runs out of steps may have up to 50 meV left. The size correction (after Kumagai and Oba) uses a static permittivity taken as 22 to over 200 by axis. In our DFT code's perturbation theory with r²SCAN a polar vibration is imaginary, at 74i cm⁻¹, so the crystal has no static permittivity of its own, and that vibration is taken as real and very soft. Each of two sites of O had its own search through the charges. The numbers here are for the site O2, on which the defect costs least in r²SCAN, to within 0.05 eV, at a charge of 0.", "VASP then relaxed the perfect cell and two of the defect's structures in DD-RSH-CAM, on the same lattice. The perfect cell's atoms moved by up to 0.04 Å, which gained 0.29 eV, and the defect's structures were given the same moves beforehand. The valence-band top is the perfect cell's highest level, moved by r²SCAN's step from its k-point to the true top. The gap of 5.02 eV is DD-RSH-CAM's by our DFT code on r²SCAN's structure, plus the 0.28 eV by which relaxing widened it at the cell's k-point. DD-RSH-CAM's share of exact exchange falls from 100% at short range to 19% at long range, which is the inverse of the crystal's electronic permittivity, and is half way between at 0.3 Å. Where a band edge is made of d levels whose shell isn't full, DD-RSH-CAM's gap can be far too wide: by 1 to 3 eV in the monoxides from MnO to NiO (Liu et al., 2020, J. Phys.: Condens. Matter 32, 015502). In our tests it is 0.7 eV too wide in TiO₂, whose shell is empty, and in LiCoO₂, whose cobalt has no moment, it is 6.5 eV where HSE06 gives 4.2. Our DFT code then relaxed each of VASP's DD-RSH-CAM supercells further, with its own PAW files, starting from VASP's spins, and sought no other spin. The hybrid's structures, energies and forces, the potentials for its size corrections and the perfect cell's moves, gain and levels are all our DFT code's. VASP's runs give only the shapes and heights of the defect's orbitals, which decide whether a state counts, and the atoms' shares of the spin.", "With r²SCAN, VASP also relaxed the states that are stable or nearly so in a larger supercell, of 130 atoms whose images lie 12.6 Å apart, and corrected them likewise. That changed their energies by −0.07 eV at +1 and −0.16 eV at 0. DD-RSH-CAM wasn't run in that cell, and its energies at those charges are given the same changes.", "As the Fermi level rises through the gap, the defect's charge goes from +1 to 0. (+1/0) lies 3.82 eV above the valence-band top and 1.20 eV below the conduction-band bottom. No negative state was found to be stable in the gap (but no starting structure put a second electron into the first one's distortion).", "Counting from the valence-band top, the study from r²SCAN's energies, in HSE06's gap of 3.7 eV, has (+1/0) at 3.44 eV. That puts (+1/0) 0.30 eV below HSE06's conduction-band bottom. That study's energy at a charge of 0 isn't plain r²SCAN's, whose self-interaction tends to spread a carrier. The trapped electron's energy is taken from its orbital, as calculated in the same structure without that carrier. That study's figures are by VASP.", "At a charge of +1, it has 2 Ti at 2.37 Å, 4 Ba at 2.87 to 2.98 Å and 2 O at 2.89 Å, where O had 2 Ti at 1.80 to 2.27 Å, 4 Ba at 2.78 to 2.90 Å and 2 O at 2.88 Å. At a charge of 0, with one unpaired electron and 93% of the atoms' spin on one Ti, it has 2 Ti at 2.32 to 2.37 Å and 4 Ba at 2.90 to 2.99 Å, where O had 2 Ti at 1.80 to 2.27 Å and 4 Ba at 2.78 to 2.90 Å.", "With self-interaction taken out, the study in r²SCAN traps an electron 0.30 eV from the conduction-band bottom, at a charge of 0. Methods can differ by half an eV or more on such a carrier, even on one structure.", "At a charge of 0 the defect can capture a hole from the valence-band top, which frees 3.82 eV. The atoms then move, and give 1.26 eV to phonons, so the emission peaks at 2.56 eV. Of that relaxation, 0.37 eV is the correction for the cell's size, mostly for the ions' polarisation beyond it. The motion and its forces are only those within the cell. By the forces that set off that motion, the phonons' mean energy is 81 meV, and so the Huang–Rhys factor is 16. That makes the band 0.75 eV wide at half its height in the cold, and 0.78 eV at 300 K. The two states' parabolas cross 1.3 eV up, which is the classical barrier to capture without light. Any error in DD-RSH-CAM's gap passes into these energies. Stiff modes rule the phonons' mean energy, so the Huang–Rhys factor is a lower bound. This hybrid's light wasn't checked against measurement.", "At a charge of −1 the extra electrons spread widely from each of the search's usual starting structures that settled in PBEsol, whose conduction band lies too low. So four distorted starting structures were relaxed again at a k-point where that band lies 0.16 eV higher. None gave a settled structure with those electrons localised in the gap. A DX centre isn't ruled out.", "The levels on the other site are only for information, and are from r²SCAN's energies in the first supercell, counted from HSE06's valence-band top. On O1 it costs 0.24 eV more in mid-gap, and has (+1/0) at 3.60 eV."]}, "run_times": {"this_property": ["Our DFT code, r²SCAN DFPT permittivity and Born charges with their ground state (5 atoms, 128 k-points, further k-points of its own for the field's response): 10 s on 4 vCPUs (AMD EPYC).", "Our DFT code, RPA@r²SCAN dielectric matrix at one q-point with its ground state (5 atoms, 8 k-points, 584 empty bands, 150 eV screening cutoff): 4 s on 4 vCPUs (AMD EPYC).", "Our DFT code, DD-RSH-CAM single point (5 atoms, 128 k-points): 12 s on 16 vCPUs (AMD EPYC).", "Our DFT code, DD-RSH-CAM's screened stand-in single point with band energies (5 atoms, 128 k-points, bands at 1 k-point): 16 s on 16 vCPUs (AMD EPYC).", "Our DFT code, r²SCAN single point, 2 runs (5 atoms): 5 s (128 k-points) and 9 s (600 k-points) on 4 vCPUs (AMD EPYC).", "Our DFT code, HSE06 single point with band energies (5 atoms, 128 k-points, bands at 1 k-point): 14 s on 16 vCPUs (AMD EPYC).", "Our DFT code, r²SCAN single point with band energies (5 atoms, 250 k-points, bands at 4 k-points): 5 s on 4 vCPUs (AMD EPYC).", "Our DFT code, r²SCAN DFPT Γ-point phonons, permittivity and Born charges with their ground state (5 atoms, 128 k-points, further k-points of its own for the field's response): 18 s on 4 vCPUs (AMD EPYC).", "pydefect, finite-size charge corrections, 29 runs: 2 to 5 s each on 4 vCPUs, summing to 79 s.", "pydefect, finite-size charge corrections, 2 runs: 2 to 3 s each on 16 vCPUs.", "Our DFT code, DD-RSH-CAM single point of a supercell, 2 runs (60 atoms, 1 k-point): 34 s to 3.9 min each on 16 vCPUs (Intel Xeon).", "Our DFT code, DD-RSH-CAM further relaxation of a supercell's atoms, 3 runs (60 atoms, 1 k-point): from 8.6 min (6 steps) to 22 min (spin-polarised, 12 steps) on 16 vCPUs (Intel Xeon), summing to 45 min.", "Its runs, timed or not, include those on the perfect crystal, and the semilocal search for the defect's structures."]}}